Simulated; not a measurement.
{"formula": "Ba2Zn2As3", "space_group": "C2/m", "property": "relaxed structure and formation energy", "method": {"name": "r²SCAN+rVV10", "program": "dft", "known_error": "On compounds with a large volume per atom in our tests, it missed measured formation enthalpies by 0.06 eV per atom and volumes by 1.7% on average. Its competing phases and elements may have used any of our builds. Put on one zero, their energies agreed within 0.13 meV per atom in nine of ten, but about one magnetic run in fifty ended in another state."}, "notes": ["A learned potential took the relaxation's first steps, and DFT finished it. No distortion of lower symmetry was looked for, except any that an order of spins or orbitals brings, so the crystal may be unstable against one.", "The hull is built from a list of measured and predicted phases of these elements, in the same method. Most of those were relaxed by a learned potential and then loosely by DFT, which in a few left the potential's cell as it was.", "A label such as Ba1 counts that element's sites, in the structure's order.", "The formation energy is relative to bcc Ba, hcp Zn and grey As.", "Our list of phases has no other structure of this formula, so none was compared."], "caution": "Some of these results are doubtful; see the notes after them.", "structure": {"cell": {"a": 16.971, "b": 4.372, "c": 12.284, "beta": 126.45}, "sites": [["Ba", "4i", 0.108, 0, 0.4484], ["Ba", "4i", 0.2336, 0, 0.8371], ["Zn", "4i", 0.0837, 0, 0.1402], ["Zn", "4i", 0.4633, 0, 0.1865], ["As", "4i", 0.1016, 0, 0.9486], ["As", "4i", 0.3586, 0, 0.721], ["As", "4i", 0.4305, 0, 0.3773]], "relaxed_in": "r²SCAN+rVV10", "before_relaxation": {"source": "a calculated one, made by putting other elements into a structure from the Materials Project or the Crystallography Open Database and relaxing it with the learned potential PET-OMat", "space_group": "C2/m", "cell": {"a": 17.177, "b": 4.453, "c": 12.516, "beta": 126.58}, "sites": [["Ba", "4i", 0.106, 0, 0.4455], ["Ba", "4i", 0.2341, 0, 0.8374], ["Zn", "4i", 0.0834, 0, 0.1401], ["Zn", "4i", 0.4628, 0, 0.1875], ["As", "4i", 0.1017, 0, 0.9477], ["As", "4i", 0.358, 0, 0.7207], ["As", "4i", 0.4294, 0, 0.3774]]}}, "values": {"formation_energy_eV_per_atom": -0.964, "energy_above_hull_meV_per_atom": 22, "cohesive_energy_eV_per_atom": 3.39, "band_gap_eV": 0.24, "gap_is_direct": false, "least_direct_gap_eV": 0.28, "density_g_per_cm3": 5.71, "volume_Å3_per_atom": 26.18, "magnetic_order": "none", "dimensions_of_bonding": 3, "is_polar": false, "nearest_neighbours_Å": {"As–As": 2.49, "Zn–As": 2.52, "Ba–As": 3.18}, "neighbours": {"Ba1": "7 As at 3.29 to 3.52 Å and 2 Zn at 3.43 Å [1 more As at 3.98 Å]", "Ba2": "6 As (1 at 3.18, 1 at 3.25 and 4 at 3.28 Å) [BaAs₆ octahedron, angles 82 to 98°]", "Zn1": "4 As (1 at 2.54, 2 at 2.58 and 1 at 2.65 Å) and 1 Zn at 2.88 Å [ZnAs₄ tetrahedron, angles 99 to 116°]", "Zn2": "4 As (1 at 2.52, 2 at 2.56 and 1 at 2.71 Å) [ZnAs₄ tetrahedron, angles 103 to 117°]", "As1": "4 Zn (1 at 2.54, 2 at 2.56 and 1 at 2.65 Å) and 3 Ba (1 at 3.25 and 2 at 3.28 Å)", "As2": "3 Zn (1 at 2.52 and 2 at 2.58 Å) and 4 Ba (1 at 3.18, 2 at 3.29 and 1 at 3.52 Å)", "As3": "1 As at 2.49 Å, 1 Zn at 2.71 Å (As–As–Zn 121°) and 6 Ba (2 at 3.28, 2 at 3.38 and 2 at 3.39 Å)"}, "shortest_distances_of_other_pairs_Å": {"Ba–Ba": 3.9}, "lowest_mixture_of_other_formulas": [{"formula": "BaZn2As2", "space_group": "Pnma", "share_of_atoms": 0.595, "formation_energy_eV_per_atom": -0.846, "structure_is_from": "the Materials Project"}, {"formula": "Ba2ZnAs2", "space_group": "Ibam", "share_of_atoms": 0.238, "formation_energy_eV_per_atom": -1.173, "structure_is_from": "the Materials Project"}, {"formula": "Ba3As4", "space_group": "Fdd2", "share_of_atoms": 0.167, "formation_energy_eV_per_atom": -1.213, "structure_is_by_analogy": true}], "energy_above_that_mixture_meV_per_atom": 22}, "notes_on_the_results": {"notes": ["With a gap as narrow as this crystal's, r²SCAN+rVV10 can put the wrong valley lowest, as it does in Ge.", "Through its 7 As, Ba1 shares faces with 4 Ba, edges with 5 Ba and 3 Zn, and corners with 6 Ba and 7 Zn. Through its 6 As, Ba2 shares a face with 1 Ba, edges with 5 Ba and 5 Zn, and corners with 6 Ba (Ba–As–Ba 123 to 147°) and 7 Zn. Through its 4 As, Zn1 shares edges with 3 Ba and 3 Zn, and corners with 8 Ba and 4 Zn (Zn–As–Zn 111 to 116°). Through its 4 As, Zn2 shares edges with 5 Ba and 2 Zn, and corners with 6 Ba and 4 Zn (Zn–As–Zn 111 to 117°).", "The relaxed crystal is itself among the listed phases, one built by analogy with a form of Ba₂Cd₂As₃.", "No moments survive from a start with parallel spins.", "The band gap is indirect, from a point near k = (0.47, 0, 0.2) to a point near k = (0.71, 0, −0.04). At their nearest, the two edges' k-points lie 0.13 Å⁻¹ apart. The least direct gap lies at a point near k = (0.67, 0, 0.07). Here k is in the reciprocal axes of the conventional cell.", "In r²SCAN+rVV10, a gap as narrow as this crystal's is often half the real one, or less."]}, "run_times": {"relaxation_and_ground_state": ["The learned potential PET-MAD, first guess at the structure, which DFT may not use (14 atoms): 10 s on 4 vCPUs (AMD EPYC).", "r²SCAN+rVV10 single point, 4 runs (14 atoms): from 7 s (40 k-points, spin-polarised, light settings) to 16 s (160 k-points) on 16 vCPUs, summing to 40 s.", "r²SCAN+rVV10 single point (14 atoms, 40 k-points, light settings): 13 s on 4 vCPUs (AMD EPYC).", "r²SCAN+rVV10 relaxation (14 atoms, 60 k-points, 6 steps): 10 s on 16 vCPUs (AMD EPYC).", "r²SCAN+rVV10 single point with band energies, 3 runs (14 atoms, 81 k-points): from 10 s (bands at 45 k-points) to 20 s (bands at 139 k-points) on 16 vCPUs (AMD EPYC), summing to 40 s.", "Together these used 26 vCPU-minutes."]}}